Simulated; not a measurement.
{"formula": "Fe3NiRh2", "space_group": "Cmmm", "property": "band gap", "method": {"name": "HSE06, without phonons or spin–orbit coupling", "program": "dft", "known_error": "In our tests HSE06 closed several narrow gaps, of up to 0.3 eV, and an optical one of 0.75 eV. A zero can also be false where the real crystal has a lower symmetry."}, "notes": ["The remaining notes are on the crystal's structure and ground state.", "r²SCAN puts the magnetic metals Cr, Fe and Co too low in energy beside many of their compounds, so one that has been made can seem unstable, most of all where that element is among its competing phases.", "r²SCAN can give a metal moments that are too large, or that the real one lacks, and can choose the wrong order."], "caution": "The crystal's structure or ground state is in some doubt; see the notes after the results.", "structure": {"cell": {"a": 4.031, "b": 12.085, "c": 6.325}, "sites": [["Fe", "4k", 0, 0, 0.247], ["Fe", "8n", 0, 0.3303, 0.2434], ["Ni", "4i", 0, 0.1689, 0], ["Rh", "2b", 0.5, 0, 0], ["Rh", "2c", 0.5, 0, 0.5], ["Rh", "4j", 0, 0.1665, 0.5]], "relaxed_in": "r²SCAN", "starting_structure": "a calculated one from the Alexandria database"}, "values": {"band_gap_eV": 0.0}, "ground_state": {"method": "r²SCAN", "program": "dft", "energy_above_hull_meV_per_atom": 79, "band_gap_eV": 0.0, "magnetic_order": "ferromagnetic"}, "notes_on_the_results": {"notes": ["Neither spin has a gap at the Fermi level in HSE06.", "The remaining notes are on the crystal's structure and ground state.", "The crystal's relaxation moved far from the starting structure.", "The ground state leaves out spin–orbit coupling, which is strong on Rh, and can change or remove the moments, and with them the order and any gap."]}, "run_times": {"this_property": ["HSE06 single point with band energies (12 atoms, 144 k-points, bands at 12 k-points, spin-polarised): 2.4 min on 16 vCPUs (AMD EPYC).", "HSE06 single point (12 atoms, 144 k-points, spin-polarised): 2.7 min on 16 vCPUs (AMD EPYC).", "Together these used 82 vCPU-minutes."]}}